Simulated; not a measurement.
{"formula": "CoPtS4", "space_group": "P2/m", "property": "optical response and colour of a metal", "method": {"name": "r²SCAN+rVV10", "program": "dft", "known_error": "In our tests on 21 metals, its reflectance near 633 nm missed the measured one by 4 percentage points in the median, but by 19 to 28 in copper, TiN and AuAl₂, and in an earlier test by 38 in VN."}, "notes": ["The spectrum is that of independent particles, without local fields or spin–orbit coupling. The free electrons' damping isn't calculated, but taken as 0.1 eV. The transitions between bands are smeared by 0.1 eV, and their lifetimes, which would smooth peaks and dips, are left out.", "A reflectance is a flat surface's at normal incidence, and the colour is that of its mirror reflection in daylight. They and ε are means over polarisations. The film is free-standing and has that mean ε, and the sunlight is AM1.5G. The sphere is far smaller than the wavelength, and a value for a range is a mean over photon energy. The dip is the lowest clear local minimum from 390 to 750 nm, and its place is only rough.", "Local fields would change ε most for light polarised perpendicular to its layers.", "The lowest plasmon is taken as the first energy at which ε₁ rises through zero with an ε₂ under 2, or under 5 if that zero is sharp. The strongest peak of energy loss can lie far higher. Over 8 eV ε₁ often grazes zero, so the plasmon can be many eV wide, and another zero could have counted. Its energy hasn't been tested against measurement."], "values": {"unscreened_plasma_energy_of_free_electrons_eV": 3.24, "least_unscreened_plasma_energy_over_polarisations_eV": 2.48, "polarisation_of_plasmon_and_onset": "in the direction in which the crystal conducts best", "lowest_plasmon_eV": 22.63, "interband_onset_eV": null, "reflectance_percent": {"450 nm": 50, "550 nm": 44, "633 nm": 42, "650 nm": 41}, "permittivity_at_633_nm": {"ε1": 11, "ε2": 13}, "dip_in_reflectance": {"wavelength_nm": 720, "reflectance_percent": 39}, "interband_ε2": {"0.5 eV": 13, "0.75 eV": 15, "1 eV": 24, "1.25 eV": 18, "1.5 eV": 15, "2 eV": 14, "3 eV": 16, "5 eV": 6.1}, "colour_CIELAB": {"L*": 73, "a*": -1, "b*": -6, "C*": 6}, "sunlight_absorbed_by_an_opaque_piece_percent": 53, "daylight_through_a_10_nm_film_percent": 26, "width_of_hyperbolic_range_eV": 0.0, "absorption_of_a_small_sphere_in_water_um2_per_um3": {"400 to 700 nm": 11, "700 to 1350 nm": 6.4}, "mean_interband_ε2_from_800_to_2500_nm": 17}, "structure": {"cell": {"a": 4.75, "b": 3.446, "c": 5.982, "beta": 90.49}, "sites": [["Co", "1a", 0, 0, 0], ["Pt", "1f", 0, 0.5, 0.5], ["S", "2m", 0.2534, 0, 0.319], ["S", "2n", 0.2416, 0.5, 0.8504]], "relaxed_in": "r²SCAN+rVV10", "starting_structure": "a calculated one from the Alexandria database"}, "ground_state": {"method": "r²SCAN+rVV10", "program": "dft", "energy_above_hull_meV_per_atom": 69, "magnetic_order": "none"}, "notes_on_the_results": {"notes": ["The free electrons' plasma energy is 3.24 eV (3.6 along b, 3.5 nearly perpendicular to the ab plane and 2.5 at 8° from a). The plasmon is given for light polarised in the direction in which the crystal conducts best. That polarisation's ε₁ first rises through zero at 0.67 eV, but with an ε₂ of 15 that is too damped to count as a plasmon. The lowest zero that is sharp, or has little loss, is the plasmon at 22.63 eV.", "Up to 8 eV, the mean ε₂ of the transitions between bands has local peaks of 24 at 1.0 eV and 20 at 2.6 eV. For light polarised in the direction in which the crystal conducts best, the ε₂ of the transitions between bands is already over 1 at 0.3 eV, the lowest energy that is looked at, so no onset is given. A clear window, in which it stays under 1 just above the plasmon, is looked for only where the plasmon lies under 5 eV.", "At 633 nm, depending on the polarisation, the reflectance runs from 38 to 44%, a contrast of 6 points.", "The absorption of a small sphere of it in water has no strong, clear peak between 0.5 and 5 eV, but rises to 71 μm² per μm³ by 5 eV. The sphere's plasmon needs ε₁ near −3.5 and a small ε₂.", "From 2.80 eV to 6.26 eV, ε₁ is negative for one polarisation and positive for another, and that is the widest of several such stretches. But to count as hyperbolic it has to be larger in size than ε₂ in both, and no such range is 0.05 eV wide. Within that stretch it comes nearest at 4.63 eV, where ε is −2.1 + 5.5i at 10° from c and 2.4 + 6.3i nearly perpendicular to the bc plane."]}, "run_times": {"this_property": ["r²SCAN+rVV10 single point with independent-particle optics (6 atoms, 630 k-points, 315-point k-mesh for the optics, 70 bands, k·p interpolation between the k-points): 76 s on 4 vCPUs (Intel Xeon)."]}}